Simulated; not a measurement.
{"formula": "CoNi3", "space_group": "Pmmn", "property": "magnetic moments under pressure", "method": {"name": "r²SCAN, from cells of slightly less and more volume with the shape and atoms relaxed, at 0 K", "program": "dft", "known_error": "In our tests of r²SCAN on three strongly magnetic metals, the net moment's fall with pressure was within 12% of the measured one in two of them, but three times too small in YFe₂, and in 29 crystals whose d ln m/d ln V was 1 or more, another meta-GGA found no magnetic order in half, and typically differed by a factor of two in the rest."}, "notes": ["The remaining notes are on the crystal's structure and ground state.", "r²SCAN puts the magnetic metals Cr, Fe and Co too low in energy beside many of their compounds, so one that has been made can seem unstable, most of all where that element is among its competing phases.", "r²SCAN can give a metal moments that are too large, or that the real one lacks, and can choose the wrong order."], "values": {"log_moment_slope_with_log_volume": 0.63, "hydrostatic_bulk_modulus_GPa": 220}, "structure": {"origin_choice": 2, "cell": {"a": 4.016, "b": 4.913, "c": 4.284}, "sites": [["Co", "2a", 0.25, 0.25, 0.1649], ["Ni", "2b", 0.25, 0.75, 0.161], ["Ni", "4e", 0.25, 0.0015, 0.6636]], "relaxed_in": "r²SCAN", "starting_structure": "a calculated one from the Alexandria database"}, "ground_state": {"method": "r²SCAN", "program": "dft", "energy_above_hull_meV_per_atom": 32, "magnetic_order": "ferromagnetic"}, "notes_on_the_results": {"notes": ["With 2% less and more volume (steps of 0.02 in ln V), and the shape and atoms relaxed, in the same magnetic order, the pressure changes by +4.60 and −4.20 GPa, which is a bulk modulus of 220 GPa. Each 1% of volume changes a by 0.33%, b by 0.33% and c by 0.33%.", "The integral of the spin density's size, which is 1.23 μB per atom, changes by −1.35% when squeezed and by +1.18% when stretched, so d ln m/d ln V is 0.63. The net moment changes by −0.053 and +0.044 μB per formula unit.", "The remaining notes are on the crystal's structure and ground state.", "Another structure of this formula, one built by analogy with a form of CoPt₃, in space group R-3m, lies 16 meV per atom below the crystal."]}, "run_times": {"this_property": ["r²SCAN relaxation in a fixed cell, 6 runs (8 atoms, 1,008 k-points, spin-polarised): from 24 s to 66 s (both of those: 3 steps) on 16 vCPUs, summing to 3.7 min."]}}